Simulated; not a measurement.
{"film": "amorphous In–Zn oxide (In:Zn = 2:1)", "defect": "an oxygen vacancy", "method": "Plane-wave PAW DFT in VASP 6.6.1, with the potentials In_d, Ga_d_GW, Zn, O and H, at 450 eV, in a periodic amorphous cell of about 72 metal atoms, made self-consistent at the one k-point (¼, ¼, ¼). Each run begins with a rough one in PBEsol, which in a charged cell gives a BRMIX warning, as it starts from neutral atoms. Every run is a single point at a structure that r²SCAN relaxed in our DFT code, in a cell that a learned potential had quenched. A defect's structure is a minimum from a search about one site. It needn't be the lowest there, nor its charge the stable one. The cell has one defect for about 100 O, and a uniform background cancels any charge. Its O are matched to the perfect film's by the least movement, which also names any vacant site, and a distance from the defect is from the nearest of that site and its H. r²SCAN and LAK are meta-GGAs, and HSE06 is a screened hybrid. A shift is a core electron's binding energy, as XPS sees it, less its element's mean in the perfect cell. An initial-state shift has no hole, and is that of the depth of r²SCAN's 1s level, for the metals too. A shift with the hole comes from the cost in total energy of taking an electron from one atom's O 1s, In 3d, Ga 2p or Zn 2p shell and out of the cell, while the valence electrons relax, without spin, and the atoms and the other core electrons are held. That cost less the 1s level's depth is set against its mean over eight O, or two atoms of that metal, drawn at random from the perfect cell, and the difference is added to the initial-state shift. A defect's cell is aligned with the perfect one on the levels of the half of the atoms that lie furthest from the defect. The atoms described are any hydroxyl's O, the nearest metal to any H on metal and, where electrons are trapped, the nearby metal or pair of metals whose spheres gain most s electrons in r²SCAN. Beside an H, those must also match the metals that hold the electrons in our DFT code. If that leaves no O or no metal, the most changed one is added, which is that within 4 Å whose 1s level the defect moves most, up or down. In, Ga and Zn count as bonded to O within 2.65, 2.35 and 2.5 Å, and to H within 2.45, 2.2 and 2.25, and H to O within 1.3.", "film's_making": "The film is modelled by 8 cubic, periodic and stoichiometric cells of 168 atoms, with no surface and no hydrogen of their own. A learned potential cooled each from a melt, at 30 K/ps from 1,900 to 700 K, at no pressure. Most compositions were cooled more slowly, but those like this one then tend to crystallise. r²SCAN relaxed the cells to zero pressure, though a cube keeps a shear stress of about 1 GPa, and aged them: it put a vacancy (neutral, and +2) or a proton at each O, or a hydride beside each metal atom, relaxed, undid that and relaxed again, and kept any form that was over 0.04 eV lower with no O–O or metal–metal bond. A wider search can still find lower ones. A sputtered or ALD film isn't made so, and its structure may differ.", "known_errors": "An initial-state shift can have the wrong sign beside a defect: in our first 450 or so defects, r²SCAN's hole added 0.4 to 1.0 eV at a hydroxyl, and took 0.3 to 1.0 eV from a metal with trapped electrons, 0.2 ± 0.1 from a hydride's metal and 0.1 ± 0.2 from an O beside a vacancy. Beside a charged defect that was alone, with no free carriers, the shifts would be roughly 0.2 eV higher for each positive charge and lower for each negative one, which can be 100% of them, and that isn't added. The few drawn atoms leave the zero of the shifts with a hole unsure by about 0.04 eV, or 8% of a shift of 0.5 eV. In five defects' cells, a cutoff of 600 eV or four k-points moved r²SCAN's shifts by at most 0.01 eV, or 2% of their mean size. Between gases, such shifts were within about 5% of those of PySCF with all electrons, though each metal had only two or three gases. No larger cell was tried, and no second code has repeated a film.", "lab_check": "Against hydroxyls' measured O 1s shifts in eight crystalline hydroxides and oxyhydroxides, r²SCAN's were 14% (0.16 eV) off on average, mostly too small, which passes our bar of 25%. LAK's and HSE06's were 12% off. In amorphous InGaZnO₄, ZnGa₂O₄ and ZnAl₂O₄, seven separations of O 1s from a metal's line, less the same in that metal's own oxide, were 92% (0.23 eV) off in r²SCAN, which misses that bar, though the sources themselves scatter by 0.1 to 0.3 eV. The shifts of metal–metal bonds in GaSe and InSe had the right sign and were 33% too small, but are too few for a test. No shift at a vacancy or a hydride was checked.", "series": "XPS shifts: oxygen vacancies in amorphous In–Zn oxide (In:Zn = 2:1)", "cell": {"name": "cell 4, site 95", "atoms_with_no_defect": "In48 Zn24 O96", "side_Å": 13.02, "film's_density_g/cm³": 6.48}, "charge": "+2", "metals_about_the_vacant_site_in_the_perfect_film": "In3", "atoms_within_4_Å_of_the_defect_or_described_below,_by_their_numbers_in_this_cell,_xyz_in_Å": "the vacant site: 0.00 0.00 0.00; In 26: 0.64 -2.13 0.56; In 45: -1.41 1.66 -0.83; In 14: 1.92 1.36 0.38; O 108: 0.52 2.26 -0.87; O 89: 2.50 -0.60 0.62; O 116: -2.27 1.28 1.02; O 151: 0.79 1.56 2.20; O 154: 1.11 -2.35 -1.45; O 141: 0.25 -1.73 2.49; Zn 68: -2.87 -0.57 1.03; O 99: -2.67 -1.42 -0.75; In 2: 0.82 -0.04 3.51; In 22: -1.26 2.25 2.65; O 88: -2.38 1.27 -2.56; O 158: -0.87 -3.68 0.49; O 161: 3.30 1.71 -1.21", "atoms": [{"line": "O 1s of atom 108", "is": "the most changed O within 4 Å", "neighbours_(and_how_many_O_each_metal_has)": "In at 2.02 Å (4 O), In at 2.08 Å (5 O), In at 2.32 Å (6 O), In at 2.44 Å (6 O)", "from_the_defect_Å": 2.48, "in_the_perfect_film": "In at 2.08 Å (5 O), In at 2.15 Å (6 O), In at 2.19 Å (6 O), In at 2.23 Å (6 O)", "moved_from_there_Å": 0.33, "initial-state_shift_in_r²SCAN_eV": 0.75, "of_which_the_change_from_the_perfect_film_eV": 0.79, "shift_with_the_hole_eV": {"r²SCAN": 0.75, "LAK": 0.78, "HSE06": 0.81}}, {"line": "In 3d of atom 26", "is": "the most changed metal within 4 Å", "neighbours": "O at 2.01, 2.07, 2.12, 2.17 and 2.40 Å; nearest metal In at 2.93 Å", "from_the_defect_Å": 2.29, "in_the_perfect_film": "O at 2.06, 2.08, 2.12, 2.20 and 2.24 Å; nearest metal In at 3.01 Å", "moved_from_there_Å": 0.24, "initial-state_shift_in_r²SCAN_eV": 0.21, "of_which_the_change_from_the_perfect_film_eV": 0.73, "shift_with_the_hole_eV": {"r²SCAN": 0.08, "LAK": 0.08, "HSE06": 0.17}}], "other_atoms_within_4_Å": {"columns": "the atom (and its neighbours), its distance from the defect in Å, its initial-state shift in r²SCAN, and the change in that from the perfect film, in eV", "rows": ["In 45 (4 O, was 5 O) 2.34 0.35 0.64", "In 14 (5 O, was 6 O) 2.39 0.27 0.49", "O 89 (In4, was In3) 2.64 0.66 0.55", "O 116 (In3Zn) 2.80 0.90 0.46", "O 151 (In4) 2.81 0.76 0.28", "O 154 (In3) 2.98 -0.10 0.54", "O 141 (In2Zn) 3.04 0.09 0.69", "Zn 68 (4 O) 3.10 0.20 -0.10", "O 99 (In2Zn, was In2Zn2) 3.11 -0.23 -0.42", "In 2 (5 O) 3.60 0.29 0.25", "In 22 (6 O) 3.70 0.21 0.10", "O 88 (In3, was In3Zn) 3.72 0.10 -0.03", "O 158 (In4) 3.82 0.39 0.09", "O 161 (In4) 3.91 -0.02 0.19"]}, "initial-state_shifts_in_r²SCAN_of_the_cell's_95_O": {"mean_change_from_the_perfect_film_of_the_10_within_4_Å_eV": 0.31, "greatest_eV": {"here": 0.9, "at_the_same_sites_in_the_perfect_film": 0.6}, "number_over_+0.8_eV": {"here": 1, "at_the_same_sites_in_the_perfect_film": 0}}, "rough_addition_to_the_shifts_beside_the_defect_if_it_were_alone,_with_no_background_or_free_carriers,_as_a_point_charge_in_the_film's_calculated_static_permittivity_eV": 0.36, "mean_seconds_for_one_hole_on_16_vCPUs,_with_the_last_two_starting_from_r²SCAN's_orbitals": {"the start in PBEsol": 168, "r²SCAN": 283, "LAK": 358, "HSE06": 1808}, "run_times": ["r²SCAN ground state, with core levels and field gradients, in VASP, 2 runs (167 to 168 atoms): 707 to 843 s each on 16 vCPUs (AMD EPYC, Intel Xeon).", "single points with a core hole in r²SCAN, then LAK, then HSE06, in VASP, 2 runs (167 atoms): 2,235 to 3,000 s each on 16 vCPUs (AMD EPYC, Intel Xeon).", "LAK ground state, with core levels and field gradients, in VASP (167 atoms): 889 s on 16 vCPUs (Intel Xeon).", "HSE06 ground state, with core levels and field gradients, in VASP (167 atoms): 2,928 s on 16 vCPUs (AMD EPYC)."]}